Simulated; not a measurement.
{"series": "W_ad in monolayer WS₂", "what_changes": "the biaxial strain", "about": "These values are gathered from the members' own records, and the series may have further members that aren't given here. A pair of members is compared in the methods that have both. The methods disagree on it if two put it in opposite orders, each by more than any stated margin, and it's otherwise too close to tell if one is within that margin. Signs are counted likewise. A percentage is null where the mean size is within the margin. Agreement between methods doesn't show that they're right.", "quantities": [{"quantity": "the neutral defect's formation energy, with every element from its own phase, in eV", "methods_and_checks": ["Plane-wave DFT, of single defects or pairs in free-standing monolayers, in cells of 72 to 252 sites at Γ, with no spin–orbit coupling. Each charge's lowest shape and spin was searched for, and charged cells are corrected to a lone defect. HSE06, r²SCAN+rVV10 and rev-vdW-DF2 are relaxed on their own lattices. The screened hybrid, whose exact exchange follows the sheet's screening, is a single point on HSE06's structure. X_Y is X on a site of Y, v a vacancy, ad an adatom and i an interstitial. The levels missed their lab check, by about 15% of the gap against 12 that were measured on substrates, and ordered those no better than chance. HSE06's type of doping was right in 24 of 26 cases. No formation energy was checked against a measurement."], "members": [{"member": "-2%", "note": "At the charge 0 the same atoms were 2.8 eV lower as another defect, in HSE06, which isn't counted.", "HSE06": 6.97, "r²SCAN+rVV10": 7.0, "rev-vdW-DF2": 7.16}, {"member": "0%", "note": "At the charge 0 the same atoms were 2.4 eV lower as another defect, in HSE06, which isn't counted.", "HSE06": 6.71, "r²SCAN+rVV10": 6.64, "rev-vdW-DF2": 6.29}, {"member": "+2%", "note": "At the charge 0 the same atoms were 1.6 eV lower as another defect, in HSE06, which isn't counted.", "HSE06": 6.08, "r²SCAN+rVV10": 6.02, "rev-vdW-DF2": 5.73}, {"member": "+4%", "note": "At the charge 0 the adatom has sunk in and pushed the atom under it towards the other face, nearly as a split interstitial, so this isn't a plain adatom's value. At the charge 0 the same atoms were 1.0 eV lower as another defect, in HSE06, which isn't counted.", "HSE06": 5.41, "r²SCAN+rVV10": 5.37, "rev-vdW-DF2": 5.12}], "agreement": {"margin": 0.1, "all methods": {"on_each_member's_sign": {"agree": 4, "disagree": 0}, "on_each_pair's_order": {"agree": 6, "disagree": 0}}, "r²SCAN+rVV10 against HSE06": {"on_each_member's_sign": {"agree": 4, "disagree": 0}, "on_each_pair's_order": {"agree": 6, "disagree": 0}, "mean_difference": -0.035, "mean_absolute_difference_as_percent_of_the_mean_size": 0.8, "mean_absolute_difference_in_changes_between_members_as_percent_of_their_mean_size": 6.0}, "rev-vdW-DF2 against HSE06": {"on_each_member's_sign": {"agree": 4, "disagree": 0}, "on_each_pair's_order": {"agree": 6, "disagree": 0}, "mean_difference": -0.217, "mean_absolute_difference_as_percent_of_the_mean_size": 5.0, "mean_absolute_difference_in_changes_between_members_as_percent_of_their_mean_size": 35.6}}}, {"quantity": "the (+1/0) level, in eV above the middle of each method's own gap", "methods_and_checks": ["Plane-wave DFT, of single defects or pairs in free-standing monolayers, in cells of 72 to 252 sites at Γ, with no spin–orbit coupling. Each charge's lowest shape and spin was searched for, and charged cells are corrected to a lone defect. HSE06, r²SCAN+rVV10 and rev-vdW-DF2 are relaxed on their own lattices. The screened hybrid, whose exact exchange follows the sheet's screening, is a single point on HSE06's structure. X_Y is X on a site of Y, v a vacancy, ad an adatom and i an interstitial. The levels missed their lab check, by about 15% of the gap against 12 that were measured on substrates, and ordered those no better than chance. HSE06's type of doping was right in 24 of 26 cases. No formation energy was checked against a measurement."], "members": [{"member": "-2%", "note": "HSE06's gap is 2.55 eV. At the charge 0 the same atoms were 2.8 eV lower as another defect, in HSE06, which isn't counted.", "HSE06": -0.34, "screened hybrid": -0.48, "r²SCAN+rVV10": -0.49, "rev-vdW-DF2": -0.35}, {"member": "0%", "note": "HSE06's gap is 2.36 eV. At the charge +1, r²SCAN+rVV10 has another shape or spin than HSE06, and rev-vdW-DF2 starts from that. At the charge +1 the same atoms were 1.8 eV lower as another defect, in HSE06, which isn't counted. At the charge 0 the same atoms were 2.4 eV lower as another defect, in HSE06, which isn't counted.", "HSE06": -0.33, "screened hybrid": -0.39, "r²SCAN+rVV10": -0.45, "rev-vdW-DF2": -0.5}, {"member": "+2%", "note": "HSE06's gap is 1.87 eV. At the charge +1 the same atoms were 1.4 eV lower as another defect, in HSE06, which isn't counted. At the charge 0 the same atoms were 1.6 eV lower as another defect, in HSE06, which isn't counted.", "HSE06": -0.52, "screened hybrid": -0.49, "r²SCAN+rVV10": -0.54, "rev-vdW-DF2": -0.56}, {"member": "+4%", "note": "HSE06's gap is 1.38 eV. At the charge 0 the adatom has sunk in and pushed the atom under it towards the other face, nearly as a split interstitial, so this isn't a plain adatom's value. At the charge +1 the same atoms were 0.9 eV lower as another defect, in HSE06, which isn't counted. At the charge 0 the same atoms were 1.0 eV lower as another defect, in HSE06, which isn't counted.", "HSE06": -0.61, "screened hybrid": -0.59, "r²SCAN+rVV10": -0.63, "rev-vdW-DF2": -0.65}], "agreement": {"margin": 0.1, "all methods": {"on_each_member's_sign": {"agree": 4, "disagree": 0}, "on_each_pair's_order": {"agree": 2, "disagree": 0, "too_close_to_tell": 4}}, "screened hybrid against HSE06": {"on_each_member's_sign": {"agree": 4, "disagree": 0}, "on_each_pair's_order": {"agree": 2, "disagree": 0, "too_close_to_tell": 4}, "mean_difference": -0.0375, "mean_absolute_difference_as_percent_of_the_mean_size": 13.9, "mean_absolute_difference_in_changes_between_members_as_percent_of_their_mean_size": 57.8}, "r²SCAN+rVV10 against HSE06": {"on_each_member's_sign": {"agree": 4, "disagree": 0}, "on_each_pair's_order": {"agree": 2, "disagree": 0, "too_close_to_tell": 4}, "mean_difference": -0.0775, "mean_absolute_difference_as_percent_of_the_mean_size": 17.2, "mean_absolute_difference_in_changes_between_members_as_percent_of_their_mean_size": 48.0}, "rev-vdW-DF2 against HSE06": {"on_each_member's_sign": {"agree": 4, "disagree": 0}, "on_each_pair's_order": {"agree": 3, "disagree": 0, "too_close_to_tell": 3}, "mean_difference": -0.065, "mean_absolute_difference_as_percent_of_the_mean_size": 14.4, "mean_absolute_difference_in_changes_between_members_as_percent_of_their_mean_size": 47.1}}}, {"quantity": "the (0/-1) level, in eV above the middle of each method's own gap", "methods_and_checks": ["Plane-wave DFT, of single defects or pairs in free-standing monolayers, in cells of 72 to 252 sites at Γ, with no spin–orbit coupling. Each charge's lowest shape and spin was searched for, and charged cells are corrected to a lone defect. HSE06, r²SCAN+rVV10 and rev-vdW-DF2 are relaxed on their own lattices. The screened hybrid, whose exact exchange follows the sheet's screening, is a single point on HSE06's structure. X_Y is X on a site of Y, v a vacancy, ad an adatom and i an interstitial. The levels missed their lab check, by about 15% of the gap against 12 that were measured on substrates, and ordered those no better than chance. HSE06's type of doping was right in 24 of 26 cases. No formation energy was checked against a measurement."], "members": [{"member": "-2%", "note": "HSE06's gap is 2.55 eV. At the charge 0 the same atoms were 2.8 eV lower as another defect, in HSE06, which isn't counted.", "HSE06": 1.27, "screened hybrid": 1.23, "r²SCAN+rVV10": 1.1, "rev-vdW-DF2": 0.69}, {"member": "0%", "note": "HSE06's gap is 2.36 eV. At the charge 0 the same atoms were 2.4 eV lower as another defect, in HSE06, which isn't counted.", "HSE06": 0.92, "screened hybrid": 0.91, "r²SCAN+rVV10": 0.88, "rev-vdW-DF2": 0.84}, {"member": "+2%", "note": "HSE06's gap is 1.87 eV. At the charge 0 the same atoms were 1.6 eV lower as another defect, in HSE06, which isn't counted.", "HSE06": 0.88, "screened hybrid": 0.87, "r²SCAN+rVV10": 0.81, "rev-vdW-DF2": 0.82}, {"member": "+4%", "note": "HSE06's gap is 1.38 eV. At the charges 0 and -1 the adatom has sunk in and pushed the atom under it towards the other face, nearly as a split interstitial, so this isn't a plain adatom's value. At the charge 0 the same atoms were 1.0 eV lower as another defect, in HSE06, which isn't counted.", "HSE06": 0.77, "screened hybrid": 0.76, "r²SCAN+rVV10": 0.7, "rev-vdW-DF2": 0.71}], "agreement": {"margin": 0.1, "all methods": {"on_each_member's_sign": {"agree": 4, "disagree": 0}, "on_each_pair's_order": {"agree": 2, "disagree": 2, "too_close_to_tell": 2}}, "screened hybrid against HSE06": {"on_each_member's_sign": {"agree": 4, "disagree": 0}, "on_each_pair's_order": {"agree": 5, "disagree": 0, "too_close_to_tell": 1}, "mean_difference": -0.0175, "mean_absolute_difference_as_percent_of_the_mean_size": 1.8, "mean_absolute_difference_in_changes_between_members_as_percent_of_their_mean_size": 5.8}, "r²SCAN+rVV10 against HSE06": {"on_each_member's_sign": {"agree": 4, "disagree": 0}, "on_each_pair's_order": {"agree": 5, "disagree": 0, "too_close_to_tell": 1}, "mean_difference": -0.0875, "mean_absolute_difference_as_percent_of_the_mean_size": 9.1, "mean_absolute_difference_in_changes_between_members_as_percent_of_their_mean_size": 25.3}, "rev-vdW-DF2 against HSE06": {"on_each_member's_sign": {"agree": 4, "disagree": 0}, "on_each_pair's_order": {"agree": 2, "disagree": 2, "too_close_to_tell": 2}, "mean_difference": -0.195, "mean_absolute_difference_as_percent_of_the_mean_size": 20.3, "mean_absolute_difference_in_changes_between_members_as_percent_of_their_mean_size": 102.6}}}]}